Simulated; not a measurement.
{"formula": "C7H5BrO2", "space_group": "P2_1/c", "property": "electric field gradients and quadrupole couplings", "method": {"name": "r²SCAN+rVV10", "program": "dft", "known_error": "In our tests on 74 crystals, 83 quadrupole couplings of various elements lay typically 10% from the measured ones, and within 25% four times in five, though small ones can be far off."}, "notes": ["The gradients are for atoms at rest. Vzz is the tensor's principal value of largest size. A coupling is the size of eQVzz/h, for the isotope's tabulated quadrupole moment Q (Stone, IAEA, INDC(NDS)-0833, 2021). A site's number counts its element's sites in the structure's order.", "Our tests had no ²H. Where water or a CH₃, NH₃ or NH₄ group turns, a measured coupling is an average, and can be far smaller.", "The remaining notes are on the crystal's structure and ground state.", "In a crystal of molecules, the gap in r²SCAN+rVV10 was typically 35 to 45% narrower than by G₀W₀ in our tests."], "structure": {"cell": {"a": 11.094, "b": 3.833, "c": 16.868, "beta": 118.9}, "sites": [["C", "4e", 0.044, 0.1787, 0.3678], ["C", "4e", 0.1611, 0.07, 0.4537], ["C", "4e", 0.1645, 0.1782, 0.5339], ["C", "4e", 0.2729, 0.6186, 0.959], ["C", "4e", 0.2772, 0.1069, 0.6175], ["C", "4e", 0.3866, 0.6865, 0.0425], ["C", "4e", 0.3892, 0.5747, 0.1216], ["H", "4e", 0.0377, 0.0684, 0.3055], ["H", "4e", 0.0785, 0.1746, 0.0298], ["H", "4e", 0.2051, 0.1421, 0.184], ["H", "4e", 0.4739, 0.6721, 0.5467], ["H", "4e", 0.479, 0.627, 0.1865], ["O", "4e", 0.0429, 0.6142, 0.6365], ["O", "4e", 0.2847, 0.2133, 0.6963], ["Br", "4e", 0.2744, 0.7132, 0.3535]], "relaxed_in": "r²SCAN+rVV10", "starting_structure": "a measured one from the Crystallography Open Database"}, "values": {"sites": {"C1": {"Vzz_1e21_V_per_m2": 5.24, "asymmetry": 0.27}, "C2": {"Vzz_1e21_V_per_m2": 1.92, "asymmetry": 0.18}, "C3": {"Vzz_1e21_V_per_m2": 2.46, "asymmetry": 0.22}, "C4": {"Vzz_1e21_V_per_m2": -3.17, "asymmetry": 0.71}, "C5": {"Vzz_1e21_V_per_m2": -3.48, "asymmetry": 0.03}, "C6": {"Vzz_1e21_V_per_m2": 2.71, "asymmetry": 0.22}, "C7": {"Vzz_1e21_V_per_m2": 2.82, "asymmetry": 0.1}, "H1": {"Vzz_1e21_V_per_m2": 2.48, "asymmetry": 0.03, "isotope": "2H", "quadrupole_coupling_size_MHz": 0.172, "highest_NQR_line_MHz": 0.13}, "H2": {"Vzz_1e21_V_per_m2": 2.84, "asymmetry": 0.06, "isotope": "2H", "quadrupole_coupling_size_MHz": 0.196, "highest_NQR_line_MHz": 0.15}, "H3": {"Vzz_1e21_V_per_m2": 3.58, "asymmetry": 0.14, "isotope": "2H", "quadrupole_coupling_size_MHz": 0.248, "highest_NQR_line_MHz": 0.194}, "H4": {"Vzz_1e21_V_per_m2": 2.86, "asymmetry": 0.07, "isotope": "2H", "quadrupole_coupling_size_MHz": 0.198, "highest_NQR_line_MHz": 0.152}, "H5": {"Vzz_1e21_V_per_m2": 2.78, "asymmetry": 0.06, "isotope": "2H", "quadrupole_coupling_size_MHz": 0.192, "highest_NQR_line_MHz": 0.147}, "O1": {"Vzz_1e21_V_per_m2": -17.8, "asymmetry": 0.2, "isotope": "17O", "quadrupole_coupling_size_MHz": 11.0, "highest_NQR_line_MHz": 3.28}, "O2": {"Vzz_1e21_V_per_m2": 15.2, "asymmetry": 0.71, "isotope": "17O", "quadrupole_coupling_size_MHz": 9.41, "highest_NQR_line_MHz": 2.61}, "Br": {"Vzz_1e21_V_per_m2": 75.0, "asymmetry": 0.11, "Vzz_axis": "towards a neighbouring C", "isotope": "79Br", "quadrupole_coupling_size_MHz": 560, "highest_NQR_line_MHz": 280}}}, "ground_state": {"method": "r²SCAN+rVV10", "program": "dft", "energy_above_hull_meV_per_atom": 276, "magnetic_order": "none"}, "notes_on_the_results": {"notes": ["Among the atoms of Br, Vzz lies along 2 different directions.", "By Löwdin's projections, Br's p orbital along the axis of Vzz holds 1.19 electrons, and the two across it 1.93 each on average. These counts move charge from anions to cations, so they compare only between sites with like neighbours, and to about 0.03 electron. In our tests such counts followed large changes of a gradient, but not always those of about 10%.", "The remaining notes are on the crystal's structure and ground state.", "Its volume ends 8% smaller than in the measured structure from which it began. The calculation leaves out thermal and zero-point expansion."]}, "run_times": {"this_property": ["r²SCAN+rVV10 single point with electric field gradients (60 atoms, 72 k-points): 21 s on 16 vCPUs (AMD EPYC).", "r²SCAN+rVV10 single point (60 atoms, 72 k-points): 29 s on 16 vCPUs (AMD EPYC).", "Together these used 13 vCPU-minutes."]}}